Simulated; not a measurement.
{"formula": "Ca3Zn3Al2", "space_group": "Pnma", "property": "relaxed structure and formation energy", "method": {"name": "r²SCAN", "program": "dft", "known_error": "On alloys and other crystals with few anions or none in our tests, it missed measured formation enthalpies by 0.05 eV per atom and volumes by 1.5% on average. Its competing phases and elements may have used any of our builds. Put on one zero, their energies agreed within 0.13 meV per atom in nine of ten, but about one magnetic run in fifty ended in another state."}, "notes": ["A learned potential took the relaxation's first steps, and DFT finished it. No distortion of lower symmetry was looked for, except any that an order of spins or orbitals brings, so the crystal may be unstable against one.", "The hull is built from a list of measured and predicted phases of these elements, in the same method. Most of those were relaxed by a learned potential and then loosely by DFT, which in a few left the potential's cell as it was.", "The states at the Fermi level are averaged over about 0.1 eV.", "A label such as Ca1 counts that element's sites, in the structure's order.", "The formation energy is relative to fcc Ca, hcp Zn and fcc Al.", "Our list of phases has no other structure of this formula, so none was compared."], "structure": {"cell": {"a": 8.352, "b": 14.92, "c": 5.978}, "sites": [["Ca", "4c", 0.1979, 0.25, 0.1133], ["Ca", "8d", 0.0514, 0.1078, 0.623], ["Zn", "4c", 0.3528, 0.25, 0.603], ["Zn", "8d", 0.1953, 0.0391, 0.1297], ["Al", "8d", 0.0932, 0.5955, 0.8906]], "relaxed_in": "r²SCAN", "before_relaxation": {"source": "a calculated one from the Alexandria database", "space_group": "Pnma", "cell": {"a": 8.455, "b": 14.939, "c": 5.994}, "sites": [["Ca", "4c", 0.1973, 0.25, 0.1143], ["Ca", "8d", 0.0516, 0.1085, 0.6213], ["Zn", "4c", 0.3497, 0.25, 0.6074], ["Zn", "8d", 0.1965, 0.039, 0.1275], ["Al", "8d", 0.0906, 0.5962, 0.888]]}}, "values": {"formation_energy_eV_per_atom": -0.287, "energy_above_hull_meV_per_atom": 46, "cohesive_energy_eV_per_atom": 2.52, "band_gap_eV": 0.0, "states_at_fermi_level_per_eV_per_atom": 0.57, "unenhanced_sommerfeld_coefficient_mJ_per_K2_per_mol_of_atoms": 1.33, "density_g_per_cm3": 3.3, "volume_Å3_per_atom": 23.28, "magnetic_order": "none", "dimensions_of_bonding": 3, "is_polar": false, "nearest_neighbours_Å": {"Zn–Al": 2.5, "Ca–Zn": 3.05}, "neighbours": {"Ca1": "5 Zn at 3.15 to 3.31 Å, 4 Al (2 at 3.33 and 2 at 3.35 Å) and 6 Ca (2 at 3.82, 2 at 3.90 and 2 at 3.91 Å)", "Ca2": "7 Zn at 3.05 to 3.49 Å, 4 Al at 3.15 to 3.45 Å and 4 Ca at 3.64 to 3.91 Å", "Zn1": "2 Al at 2.67 Å (119° apart) and 7 Ca at 3.15 to 3.31 Å", "Zn2": "3 Al (1 at 2.50, 1 at 2.56 and 1 at 2.61 Å), 6 Ca at 3.05 to 3.49 Å and 2 Zn at 3.34 Å", "Al": "4 Zn at 2.50 to 2.67 Å and 6 Ca at 3.15 to 3.45 Å"}, "shortest_distances_of_other_pairs_Å": {"Al–Al": 3.5}, "lowest_mixture_of_other_formulas": [{"formula": "Ca2Zn2Al", "space_group": "Immm", "share_of_atoms": 0.625, "formation_energy_eV_per_atom": -0.328, "structure_is_by_analogy": true}, {"formula": "CaZnAl", "space_group": "Imm2", "share_of_atoms": 0.375, "formation_energy_eV_per_atom": -0.342, "structure_is_by_analogy": true}], "energy_above_that_mixture_meV_per_atom": 46}, "notes_on_the_results": {"notes": ["No lower state came from starting with parallel or opposed spins."]}, "run_times": {"relaxation_and_ground_state": ["The learned potential PET-MAD, first guess at the structure, which DFT may not use (32 atoms): 12 s on 4 vCPUs (AMD EPYC).", "r²SCAN single point (32 atoms, 12 k-points, spin-polarised): 98 s on 4 vCPUs (Intel Xeon).", "r²SCAN single point, 13 runs: from 22 s (32 atoms, 48 k-points, light settings) to 82 s (64 atoms, 24 k-points, spin-polarised, light settings) on 16 vCPUs, summing to 12 min.", "r²SCAN relaxation (32 atoms, 60 k-points, 6 steps): 32 s on 16 vCPUs (AMD EPYC).", "r²SCAN single point with band energies (32 atoms, 60 k-points, bands at 84 k-points): 63 s on 16 vCPUs (Intel Xeon).", "Together these used 3.7 vCPU-hours."]}}